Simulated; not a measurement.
{"formula": "CrFeP", "space_group": "P2_1/m", "property": "magnetic ground state among collinear orders", "method": {"name": "r²SCAN", "program": "dft", "known_error": "On metals of V to Ni other than oxides and halides in our tests, it told rightly whether a magnet has a net moment or is an antiferromagnet in 82 of 96, made strong magnets' net moments 14% too large on average, and gave moments to 13 of 22 that have no magnetic order. Its competing phases and elements may have used any of our builds. Put on one zero, their energies agreed within 0.13 meV per atom in nine of ten, but about one magnetic run in fifty ended in another state."}, "notes": ["The moments are spins alone, and a site's is that within a sphere whose radius is about 0.4 of its atom's shortest bond.", "A label such as Cr1 counts that element's sites, in the structure's order.", "r²SCAN puts the magnetic metals Cr, Fe and Co too low in energy beside many of their compounds, so one that has been made can seem unstable, most of all where that element is among its competing phases.", "Plain r²SCAN's moments in the antiferromagnetic metals that we tested were about right where the measured ones are large, but 1 to 2 μB too high where those are about 2 μB or less. Plain r²SCAN also gives moments, small or large, to many metals that have no magnetic order.", "r²SCAN's large moments on Cr made several metals' volumes over 5% too large in our tests."], "caution": "Some of these results are doubtful; see the notes after them.", "structure": {"cell": {"a": 5.89, "b": 3.589, "c": 9.951, "beta": 90.53}, "sites": [["Cr", "2e", 0.0155, 0.25, 0.2099], ["Cr", "2e", 0.5282, 0.25, 0.1186], ["Cr", "2e", 0.6495, 0.25, 0.417], ["Fe", "2e", 0.0054, 0.25, 0.5833], ["Fe", "2e", 0.1444, 0.25, 0.9612], ["Fe", "2e", 0.6389, 0.25, 0.7104], ["P", "2e", 0.2495, 0.25, 0.4098], ["P", "2e", 0.2694, 0.25, 0.7516], ["P", "2e", 0.7736, 0.25, 0.9176]], "relaxed_in": "r²SCAN", "starting_structure": "a calculated one from the Alexandria database"}, "values": {"magnetic_order": "antiferromagnetic", "kind_of_order_is_decided_in_this_method": true, "net_moment_μB_per_formula_unit": 0.0, "site_moments_μB": {"Cr1": [2.56, -2.56], "Cr2": [2.71, -2.71], "Cr3": [2.55, -2.55], "Fe1": [1.97, -1.97], "Fe2": [0.3, -0.3], "Fe3": [1.06, -1.06], "P1": [0.05, -0.05]}, "list_of_orders": [{"order": "the ground state's order (spins opposed in none of the Fe1–Fe1 pairs at 2.44 Å, none of the Fe1–Fe3 pairs at 2.51 Å, all of the Fe2–Fe2 pairs at 2.60 Å, all of the Cr1–Fe2 pairs at 2.60 Å, none at 2.64 Å, all of the Cr3–Fe1 pairs at 2.66 Å, none of the Cr2–Fe2 pairs at 2.74 Å and all at 2.76 Å)", "energy_meV_per_magnetic_atom": -178}, {"order": "spins opposed in all of the Fe1–Fe1 pairs at 2.44 Å, none of the Fe1–Fe3 pairs at 2.51 Å, all of the Fe2–Fe2 pairs at 2.60 Å, all of the Cr1–Fe2 pairs at 2.60 Å, none at 2.64 Å, all of the Cr3–Fe1 pairs at 2.66 Å, none of the Cr2–Fe2 pairs at 2.74 Å and all at 2.76 Å (0.4 to 1.2 μB on Fe)", "energy_meV_per_magnetic_atom": -141}, {"order": "spins opposed in all of the Fe1–Fe1 pairs at 2.44 Å, all of the Fe1–Fe3 pairs at 2.51 Å, all of the Fe2–Fe2 pairs at 2.60 Å, all of the Cr1–Fe2 pairs at 2.60 Å, none at 2.64 Å, all of the Cr3–Fe1 pairs at 2.66 Å, none of the Cr2–Fe2 pairs at 2.74 Å and all at 2.76 Å (0.3 to 1.3 μB on Fe)", "energy_meV_per_magnetic_atom": -132}, {"order": "Cr opposed to Fe (spins opposed in none of the Fe1–Fe1 pairs at 2.44 Å, none of the Fe1–Fe3 pairs at 2.51 Å, none of the Fe2–Fe2 pairs at 2.60 Å, all of the Cr1–Fe2 pairs at 2.60 Å, all at 2.64 Å, all of the Cr3–Fe1 pairs at 2.66 Å, all of the Cr2–Fe2 pairs at 2.74 Å and all at 2.76 Å) (1.1 to 2.0 μB on Fe)", "energy_meV_per_magnetic_atom": -76}, {"order": "spins opposed in none of the Fe1–Fe1 pairs at 2.44 Å, none of the Fe1–Fe3 pairs at 2.51 Å, none of the Fe2–Fe2 pairs at 2.60 Å, all of the Cr1–Fe2 pairs at 2.60 Å, all at 2.64 Å, none of the Cr3–Fe1 pairs at 2.66 Å, all of the Cr2–Fe2 pairs at 2.74 Å and all at 2.76 Å (1.0 to 2.1 μB on Fe)", "energy_meV_per_magnetic_atom": 0}]}, "ground_state": {"method": "r²SCAN", "program": "dft", "energy_above_hull_meV_per_atom": 49}, "notes_on_the_results": {"notes": ["By their coarse meshes of k-points, the list's energies can be several meV off.", "The crystal lies 49 meV per atom above another structure of this formula, a measured one (COD 9013159) in space group Pnma.", "Spins are parallel out to 2.51 Å, and opposed in all of the Cr3–Fe1 pairs at 2.66 Å and in none of the Cr2–Fe3 pairs at 2.67 Å. That leaves out the Fe atoms with smaller moments.", "This is the lowest state found from 76 collinear starts. The list's distances and energies, per magnetic atom, are from rougher runs with fewer k-points, on one structure close to the final one. With the two compared states relaxed and with the full k-points, this state lies 89 meV per magnetic atom below the state that parallel spins led to. Some spins of a parallel start turned over by themselves, so there is no relaxed parallel state to compare with. The list leaves out further states, from −128 up. The atoms that count as magnetic here are all of the Cr and 2/3 of the Fe."]}}